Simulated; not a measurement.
{"formula": "La2Au4SnBi", "space_group": "P-3m1", "property": "plasma frequency and Fermi velocity", "method": {"name": "r²SCAN", "program": "The DFT code and BoltzTraP2 26.3.1", "known_error": "In our tests on 28 metals, its plasma frequencies missed the measured ones by 13% in the median and were mostly too high, most of all in the magnets Fe and FeSn, at 1.7 and 2.6 times the measured."}, "notes": ["BoltzTraP2 interpolated the bands from 846 irreducible k-points. The sums over the Fermi surface are at 300 K, without spin–orbit coupling. The plasma frequency is Drude's, unscreened. All electrons are taken to have one mean free path λ, which isn't calculated. Correlations that make electrons heavier are left out."], "structure": {"cell": {"a": 4.846, "c": 9.748}, "sites": [["La", "2d", "1/3", "2/3", 0.2497], ["Au", "2d", "1/3", "2/3", 0.614], ["Au", "2d", "1/3", "2/3", 0.9085], ["Sn", "1a", 0, 0, 0], ["Bi", "1b", 0, 0, 0.5]], "relaxed_in": "r²SCAN", "starting_structure": "a calculated one from the Open Quantum Materials Database"}, "values": {"plasma_frequency_eV": 3.39, "rms_fermi_velocity_1e5_m_per_s": 5.34, "resistivity_times_mean_free_path_1e-16_ohm_m2": 24.5, "lowest_plasma_frequency_eV": 2.71, "highest_plasma_frequency_eV": 3.69, "resistivity_times_mean_free_path_along_best_axis_1e-16_ohm_m2": 20.9, "resistivity_times_mean_free_path_along_worst_axis_1e-16_ohm_m2": 37.5}, "ground_state": {"method": "r²SCAN", "program": "dft", "energy_above_hull_meV_per_atom": 14, "magnetic_order": "none"}, "notes_on_the_results": {"notes": ["The plasma frequency is 3.69 eV in the ab plane and 2.71 along c, with a root mean square of 3.39. On their own k-mesh, these sums have 0.38 states per eV and atom at the Fermi level.", "The resistivity times λ is 20.9 × 10⁻¹⁶ Ω m² in the ab plane and 37.5 along c, with a harmonic mean of 24.5."]}, "run_times": {"this_property": ["r²SCAN single point with band energies (8 atoms, 243 k-points, bands at 54 k-points): 11 s on 4 vCPUs (AMD EPYC).", "r²SCAN single point with band energies, 6 runs (8 atoms, 243 k-points): from 10 s (bands at 119 k-points) to 24 s (bands at 846 k-points) on 16 vCPUs (AMD EPYC), summing to 1.8 min.", "BoltzTraP2, band interpolation and Boltzmann transport, 4 runs (8 atoms, 6 bands): from 5 s (54 irreducible k-points) to 11 s (846 irreducible k-points) on 4 vCPUs (AMD EPYC), summing to 27 s.", "Together these used 31 vCPU-minutes."]}}